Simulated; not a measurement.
{"formula": "Sm3SbO7", "space_group": "Cmcm", "property": "electric field gradients and quadrupole couplings", "method": {"name": "r²SCAN", "program": "our DFT code", "known_error": "In our tests on 74 crystals, 83 quadrupole couplings of various elements lay typically 10% from the measured ones, and within 25% four times in five, though small ones can be far off."}, "notes": ["The gradients are for atoms at rest. Vzz is the tensor's principal value of largest size. A coupling is the size of eQVzz/h, for the isotope's tabulated quadrupole moment Q (Stone, IAEA, INDC(NDS)-0833, 2021). A site's number counts its element's sites in the structure's order.", "Spin–orbit coupling is left out, which can move the gradients at and beside Sb. In our tests it moved some heavy elements' by next to nothing, and Bi's in Bi₂Se₃ by over half.", "Any hyperfine field from the 4f moments of Sm is left out.", "The remaining notes are on the crystal's structure and ground state.", "Sm is calculated as trivalent, with its 4f electrons held in the core, so their moment and levels are left out. Its PAW file is pslibrary's, regenerated with an added f projector that was set by agreement with VASP.", "Sm's empty 4f level may really lie below the conduction band, and narrow the gap.", "The gap in r²SCAN is usually too narrow, unless a real 4f level lies inside it.", "The ground state's values with spin–orbit coupling are our DFT code's without it, plus the changes that VASP finds in r²SCAN, since our DFT code can't add it with our PAW files that hold 4f electrons in the core."], "caution": "Some of these results are doubtful; see the notes after them.", "structure": {"cell": {"a": 7.566, "b": 10.726, "c": 7.614}, "sites": [["Sm", "4a", 0, 0, 0], ["Sm", "8g", 0.2338, 0.2667, 0.25], ["Sb", "4b", 0, 0.5, 0], ["O", "4c", 0, 0.1353, 0.25], ["O", "4c", 0, 0.4362, 0.25], ["O", "4c", 0, 0.8703, 0.25], ["O", "16h", 0.1925, 0.3772, 0.5289]], "relaxed_in": "r²SCAN", "starting_structure": "a calculated one from the Materials Project"}, "values": {"sites": {"Sm1": {"Vzz_1e21_V_per_m2": null}, "Sm2": {"Vzz_1e21_V_per_m2": null}, "Sb": {"Vzz_1e21_V_per_m2": 14.0, "asymmetry": 0.31, "Vzz_axis": "along c", "isotope": "121Sb", "quadrupole_coupling_size_MHz": 184, "highest_NQR_line_MHz": 54.3}, "O1": {"Vzz_1e21_V_per_m2": -2.5, "asymmetry": 0.98, "isotope": "17O", "quadrupole_coupling_size_MHz": 1.55, "highest_NQR_line_MHz": 0.411}, "O2": {"Vzz_1e21_V_per_m2": 7.48, "asymmetry": 0.95, "isotope": "17O", "quadrupole_coupling_size_MHz": 4.63, "highest_NQR_line_MHz": 1.23}, "O3": {"Vzz_1e21_V_per_m2": -0.95, "asymmetry": 0.89, "isotope": "17O", "quadrupole_coupling_size_MHz": 0.59, "highest_NQR_line_MHz": 0.159}, "O4": {"Vzz_1e21_V_per_m2": 8.05, "asymmetry": 0.16, "isotope": "17O", "quadrupole_coupling_size_MHz": 4.98, "highest_NQR_line_MHz": 1.49}}}, "ground_state": {"method": "r²SCAN", "program": "our DFT code", "energy_above_hull_meV_per_atom": 0, "magnetic_order_without_4f_moments": "none"}, "notes_on_the_results": {"notes": ["In 10²¹ V/m², Vzz comes out as −22.3 (asymmetry 0.86) at Sm1 and −15.7 (asymmetry 0.72) at Sm2. That isn't given as a value, since the 4f electrons are frozen as a round shell, which leaves out their own gradient.", "By Löwdin's projections, Sb's p orbital along the axis of Vzz holds 0.58 electrons, and the two across it 0.60 each on average. These counts move charge from anions to cations, so they compare only between sites with like neighbours, and to about 0.03 electron. In our tests an imbalance of under 0.2 electron followed the gradient poorly.", "Where the asymmetry is near 1, Vzz's sign and axis say little."]}, "run_times": {"this_property": ["Our DFT code, r²SCAN single point with electric field gradients (22 atoms, 128 k-points): 23 s on 4 vCPUs (AMD EPYC).", "Our DFT code, r²SCAN single point (22 atoms, 128 k-points): 35 s on 4 vCPUs (AMD EPYC).", "Together these used 3.9 vCPU-minutes."]}}